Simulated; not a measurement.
{"formula": "LaCrO4", "space_group": "I4_1/amd", "property": "effective masses", "method": {"name": "r²SCAN+U without spin–orbit coupling or phonons, as the bare bands' conductivity masses, averaged over each edge's carriers at 300 K", "program": "The DFT code and BoltzTraP2 26.3.1"}, "notes": ["A carrier's mass is the harmonic mean over directions.", "The distance to the next band is the least at one k-point, among the states within 0.1 eV of the edge.", "The moments are held in their order, which a real crystal may have lost at 300 K. Another order, even of nearly the same energy, can halve or double a heavy mass.", "Values are capped at 50 mₑ. A heavier mass is only rough, and the interpolation's noise can make it far too light.", "These masses can depend strongly on the U, and with the same U two codes differed by a quarter in one of our tests. Real carriers in such a crystal may hop as small polarons, which are left out.", "Coordinates of k are in the reciprocal axes of the conventional cell.", "The remaining notes are on the crystal's structure and ground state.", "r²SCAN+U can choose the wrong magnetic order, or give one to a crystal that really has none."], "caution": "Some of these results are doubtful; see the notes after them.", "values": {"electron_mass_mₑ": 3.8, "electron_masses_by_direction_mₑ": {"in the ab plane": "over 50", "along c": 1.4}, "electron_density_of_states_mass_mₑ": 8.8, "effective_density_of_conduction_states_at_300_K_per_cm3": 6.5e+20, "conduction_bottom_at": "zone-boundary point k = (1, 0, 0)", "distance_to_the_next_conduction_band_of_its_spin_eV": 0.8, "hole_mass_mₑ": 4.5, "hole_masses_by_direction_mₑ": {"in the ab plane": 4.3, "along c": 4.8}, "hole_density_of_states_mass_mₑ": 3.9, "effective_density_of_valence_states_at_300_K_per_cm3": 2e+20, "valence_top_at": "zone-boundary point k = (1, 0, 0)", "distance_to_the_next_valence_band_of_its_spin_eV": 2.23}, "structure": {"origin_choice": 2, "cell": {"a": 7.437, "c": 6.504}, "sites": [["La", "4a", 0, 0.75, 0.125], ["Cr", "4b", 0, 0.25, 0.375], ["O", "16h", 0, 0.0756, 0.2065]], "relaxed_in": "r²SCAN+U (U = 1 eV on Cr)", "starting_structure": "a guess, made by putting other elements into another crystal's structure, and relaxing or resizing it with learned potentials"}, "ground_state": {"method": "r²SCAN+U", "program": "dft", "energy_above_hull_meV_per_atom": 2, "magnetic_order": "antiferromagnetic"}, "notes_on_the_results": {"notes": ["Electrons, whose edge lies at the zone-boundary point k = (1, 0, 0): 50 mₑ in the ab plane and 1.35 along c, with a harmonic mean of 3.84. Their density-of-states mass, with all bands and valleys, is 8.77 mₑ. At the edge's own wavevector, the next band of its spin lies 0.85 eV higher. Among the states within 0.1 eV of the edge, that vertical distance falls to about 0.80 eV.", "The gap of these bands, 0.50 eV, is well under HSE06's, 2.24, but HSE06 can overstate the gaps of such compounds, so either may be the nearer.", "The real crystal may be a metal, without these band edges.", "The remaining notes are on the crystal's structure and ground state.", "In our tests on oxides of tetravalent or pentavalent Cr, so narrow a gap in r²SCAN with a U was typically a quarter of HSE06's. So it may be several times too narrow, though the only one that we could set against measurement was too wide."], "on_the_method": {"known_error": "We have no test on magnets or on bands as narrow as its electrons' and holes', whose masses depend strongly on the functional and the U, and whose real carriers often hop as small polarons."}}, "run_times": {"this_property": ["r²SCAN+U single point with band energies, 4 runs (12 atoms, 6×6×6 k-mesh, spin-polarised): from 15 s (bands at 40 k-points) to 39 s (bands at 320 k-points) on 16 vCPUs (AMD EPYC), summing to 2.0 min.", "BoltzTraP2, band interpolation and Boltzmann transport (12 atoms, 4 bands, 184 irreducible k-points): 5 s on 4 vCPUs (AMD EPYC).", "Together these used 33 vCPU-minutes."]}}